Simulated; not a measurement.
{"formula": "Cs2S", "space_group": "Pnma", "property": "dielectric response", "method": {"name": "r²SCAN perturbation theory for the field, and r²SCAN+rVV10 finite displacements for the vibrations, at 0 K", "program": "dft", "known_error": "In our tests against measurements, in r²SCAN, electronic permittivities of main-group and closed-shell compounds were typically 4% too high (65 crystals), and static ones under 20 were 4% off (85, mostly measured at room temperature)."}, "notes": ["The indices and the reflectance, at normal incidence, hold well below the gap and above the vibrations, and the polarisability is by Clausius and Mossotti's relation. A single permittivity is a mean over directions, and the single index and the reflectance follow from the mean electronic permittivity. The principal indices are listed lowest first, and the birefringence is their spread.", "Tensors have x along a and y in the plane of a and b, and a Born tensor is that of the atom at its site's listed position, with a row for each direction of the field. An element's sites are numbered in the structure's order.", "The listed frequencies are harmonic, at Γ and transverse, with each degenerate set given once. Stability away from Γ wasn't calculated.", "The remaining notes are on the crystal's structure and ground state.", "The gap in r²SCAN+rVV10 is typically 20 to 30% too narrow, by our tests."], "values": {"static_permittivity": 9.25, "electronic_permittivity": 3.76, "ionic_permittivity": 5.49, "refractive_index": 1.94, "principal_refractive_indices": [1.929, 1.93, 1.959], "birefringence": 0.03, "reflectance_below_the_gap": 0.102, "electronic_polarisability_Å3_per_formula_unit": 13.4, "static_permittivity_tensor": [[9.86, 0, 0], [0, 9.11, 0], [0, 0, 8.8]], "electronic_permittivity_tensor": [[3.73, 0, 0], [0, 3.72, 0], [0, 0, 3.84]], "born_charges_e": [{"site": "Cs1", "mean": 1.24, "tensor": [[1.21, 0, 0], [0, 1.33, 0], [0.03, 0, 1.19]]}, {"site": "Cs2", "mean": 1.14, "tensor": [[1.13, 0, -0.06], [0, 1.05, 0], [-0.07, 0, 1.25]]}, {"site": "S", "mean": -2.39, "tensor": [[-2.34, 0, -0.02], [0, -2.38, 0], [-0.09, 0, -2.44]]}], "infrared_active_frequencies_cm-1": [37, 39, 62, 63, 66, 74, 80, 120, 129, 137, 157, 187], "permittivity_that_each_adds": [0.2, 0.21, 0.05, 0.4, 0.19, 0.0, 0.0, 1.74, 0.4, 1.39, 0.86, 0.04], "other_optical_frequencies_cm-1": [32, 39, 44, 45, 46, 48, 54, 55, 59, 59, 62, 67, 70, 77, 122, 134, 139, 141, 153, 160, 187], "highest_polar_longitudinal_frequency_cm-1": 214}, "structure": {"cell": {"a": 8.416, "b": 5.356, "c": 10.377}, "sites": [["Cs", "4c", 0.0268, 0.25, 0.1769], ["Cs", "4c", 0.1495, 0.25, 0.5731], ["S", "4c", 0.2419, 0.25, 0.8897]], "relaxed_in": "r²SCAN+rVV10", "starting_structure": "a measured one from the Crystallography Open Database"}, "ground_state": {"method": "r²SCAN+rVV10", "program": "dft", "energy_above_hull_meV_per_atom": 0, "magnetic_order": "none"}, "notes_on_the_results": {"notes": ["Of the 5.49 that the ions add to the mean permittivity, 1.74 comes from the vibration at 120 cm⁻¹ (kinetic energy 88% S and 12% Cs), 1.39 from that at 137 cm⁻¹ (86% S and 14% Cs) and 0.86 from that at 157 cm⁻¹ (88% S and 12% Cs). The lowest vibration that adds 0.1 or more is at 37 cm⁻¹ (95% Cs), and adds 0.20. The polar vibrations' mean frequency, weighted by what each adds and taken over inverse squares, is 88 cm⁻¹.", "The lowest optical vibration's kinetic energy is 90% Cs, and the highest one's 97% S.", "The structure's symmetry forbids piezoelectricity."]}, "run_times": {"this_property": ["r²SCAN+rVV10 finite-difference Γ-point phonons with their ground state (12 atoms, 36 k-points): 36 s on 16 vCPUs (AMD EPYC).", "r²SCAN DFPT permittivity and Born charges with their ground state (12 atoms, 36 k-points, further k-points of its own for the field's response): 14 s on 16 vCPUs (AMD EPYC).", "Together these used 13 vCPU-minutes."]}}